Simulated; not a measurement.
{"formula": "Cs4Bi2MnCl12", "space_group": "R-3m", "property": "infrared spectrum", "method": {"name": "r²SCAN+U+rVV10 (U = 1.7 eV on Mn), from the harmonic vibrations at Γ and the Born charges, with those charges from Berry phases, and with the electronic permittivity in HSE06", "program": "dft", "known_error": "In our tests of r²SCAN on 200 measured infrared and Raman lines of 41 crystals, half of the frequencies were within 1.6% and nine in ten within 7%, soft ones worst, but no intensity was compared with a measurement; none of those tests was on a magnet."}, "notes": ["By symmetry, the optical modes are 7A1g + 9Eg, seen in Raman spectra alone; 7A2u + 9Eu, seen in infrared spectra alone; and 2A1u + 2A2g, seen in neither.", "Only a few kinds of bond are examined in naming a mode's motion, so it may also stretch others.", "The magnetic order has less symmetry than the atoms, and the modes are averaged over its domains, so any splitting that it causes is left out.", "The lines are at their harmonic, transverse frequencies. Stability away from Γ wasn't calculated. Intensities are areas, averaged over directions and for a mole of the formula as it's written. A relative one has the largest as 100, and is null where symmetry forbids the line. Brackets give the direction of the field that is absorbed. Only the main shares of the kinetic energy are given.", "The values leave out spin–orbit coupling.", "The remaining notes are on the crystal's structure and ground state.", "In our tests on five chlorides and bromides, the gap in r²SCAN with a U was up to 1.5 eV too narrow.", "With spin–orbit coupling a gap in r²SCAN+U+rVV10 is usually too narrow, so it needn't be nearer the real one than the gap without.", "r²SCAN+U+rVV10 can choose the wrong magnetic order, or give one to a crystal that really has none."], "caution": "Some of these results are doubtful; see the notes after them.", "values": {"infrared_active_lines": 16, "strongest_line_cm-1": 218, "its_intensity_km_per_mol": 1623, "total_intensity_km_per_mol": 3455, "highest_polar_longitudinal_frequency_cm-1": 295, "lines": [{"frequency_cm-1": 28, "symmetry": "Eg", "relative_intensity": null, "raman_active": true, "kinetic_energy": "Cl 88%"}, {"frequency_cm-1": 33, "symmetry": "A2g", "relative_intensity": null, "raman_active": false, "kinetic_energy": "Cl 100%"}, {"frequency_cm-1": 36, "symmetry": "Eg", "relative_intensity": null, "raman_active": true, "kinetic_energy": "Cs 48%, Cl 31%, Bi 21%"}, {"frequency_cm-1": 43, "symmetry": "Eu (⊥ c)", "relative_intensity": 0, "raman_active": false, "kinetic_energy": "Cs 86%"}, {"frequency_cm-1": 45, "symmetry": "A1g", "relative_intensity": null, "raman_active": true, "kinetic_energy": "Cs 95%"}, {"frequency_cm-1": 48, "symmetry": "A1g", "relative_intensity": null, "raman_active": true, "kinetic_energy": "Cs 90%"}, {"frequency_cm-1": 48, "symmetry": "Eg", "relative_intensity": null, "raman_active": true, "kinetic_energy": "Cs 98%"}, {"frequency_cm-1": 48, "symmetry": "A2u (∥ c)", "relative_intensity": 0, "raman_active": false, "kinetic_energy": "Cs 86%"}, {"frequency_cm-1": 54, "symmetry": "Eu (⊥ c)", "relative_intensity": 4, "raman_active": false, "kinetic_energy": "Cs 61%, Bi 26%"}, {"frequency_cm-1": 56, "symmetry": "A2u (∥ c)", "relative_intensity": 4, "raman_active": false, "kinetic_energy": "Cs 72%"}, {"frequency_cm-1": 59, "symmetry": "Eg", "relative_intensity": null, "raman_active": true, "kinetic_energy": "Cs 42%, Cl 32%, Bi 26%"}, {"frequency_cm-1": 66, "symmetry": "A2g", "relative_intensity": null, "raman_active": false, "kinetic_energy": "Cl 100%"}, {"frequency_cm-1": 66, "symmetry": "A1u", "relative_intensity": null, "raman_active": false, "kinetic_energy": "Cl 100%"}, {"frequency_cm-1": 68, "symmetry": "Eu (⊥ c)", "relative_intensity": 0, "raman_active": false, "kinetic_energy": "Cl 85%"}, {"frequency_cm-1": 70, "symmetry": "A1g", "relative_intensity": null, "raman_active": true, "kinetic_energy": "Bi 62%, Cl 24%"}, {"frequency_cm-1": 81, "symmetry": "Eg", "relative_intensity": null, "raman_active": true, "kinetic_energy": "Cl 70%, Bi 29%"}, {"frequency_cm-1": 85, "symmetry": "A1u", "relative_intensity": null, "raman_active": false, "kinetic_energy": "Cl 100%"}, {"frequency_cm-1": 85, "symmetry": "Eu (⊥ c)", "relative_intensity": 0, "raman_active": false, "kinetic_energy": "Cl 100%"}, {"frequency_cm-1": 95, "symmetry": "Eu (⊥ c)", "relative_intensity": 29, "raman_active": false, "kinetic_energy": "Cl 79%, Bi 19%"}, {"frequency_cm-1": 100, "symmetry": "A2u (∥ c)", "relative_intensity": 11, "raman_active": false, "kinetic_energy": "Cl 73%, Bi 23%"}, {"frequency_cm-1": 112, "symmetry": "Eg", "relative_intensity": null, "raman_active": true, "kinetic_energy": "Cl 97%"}, {"frequency_cm-1": 113, "symmetry": "Eu (⊥ c)", "relative_intensity": 2, "raman_active": false, "kinetic_energy": "Cl 96%"}, {"frequency_cm-1": 119, "symmetry": "A2u (∥ c)", "relative_intensity": 4, "raman_active": false, "kinetic_energy": "Cl 85%"}, {"frequency_cm-1": 124, "symmetry": "A1g", "relative_intensity": null, "raman_active": true, "kinetic_energy": "Cl 98%"}, {"frequency_cm-1": 126, "symmetry": "Eg", "relative_intensity": null, "raman_active": true, "kinetic_energy": "Cl 99%"}, {"frequency_cm-1": 130, "symmetry": "A1g", "relative_intensity": null, "raman_active": true, "kinetic_energy": "Cl 89%"}, {"frequency_cm-1": 152, "symmetry": "Eu (⊥ c)", "relative_intensity": 2, "raman_active": false, "kinetic_energy": "Mn 72%, Cl 20%"}, {"frequency_cm-1": 157, "symmetry": "A2u (∥ c)", "relative_intensity": 0, "raman_active": false, "kinetic_energy": "Mn 57%, Cl 32%"}, {"frequency_cm-1": 174, "symmetry": "Eg", "relative_intensity": null, "raman_active": true, "kinetic_energy": "Cl 91%", "motion": "stretches Bi–Cl"}, {"frequency_cm-1": 218, "symmetry": "Eu (⊥ c)", "relative_intensity": 100, "raman_active": false, "kinetic_energy": "Cl 80%", "motion": "stretches Bi–Cl and Mn–Cl"}, {"frequency_cm-1": 225, "symmetry": "A2u (∥ c)", "relative_intensity": 51, "raman_active": false, "kinetic_energy": "Cl 78%", "motion": "stretches Bi–Cl and Mn–Cl"}, {"frequency_cm-1": 249, "symmetry": "Eg", "relative_intensity": null, "raman_active": true, "kinetic_energy": "Cl 91%", "motion": "stretches Bi–Cl"}, {"frequency_cm-1": 261, "symmetry": "Eu (⊥ c)", "relative_intensity": 4, "raman_active": false, "kinetic_energy": "Cl 88%", "motion": "stretches Bi–Cl"}, {"frequency_cm-1": 277, "symmetry": "A1g", "relative_intensity": null, "raman_active": true, "kinetic_energy": "Cl 91%", "motion": "stretches Bi–Cl"}, {"frequency_cm-1": 295, "symmetry": "A2u (∥ c)", "relative_intensity": 0, "raman_active": false, "kinetic_energy": "Cl 89%", "motion": "stretches Bi–Cl"}, {"frequency_cm-1": 295, "symmetry": "A1g", "relative_intensity": null, "raman_active": true, "kinetic_energy": "Cl 95%", "motion": "stretches Bi–Cl"}]}, "structure": {"cell": {"a": 7.474, "c": 36.689}, "sites": [["Cs", "6c", 0, 0, 0.1257], ["Cs", "6c", 0, 0, 0.3763], ["Bi", "6c", 0, 0, 0.2467], ["Mn", "3a", 0, 0, 0], ["Cl", "18h", 0.1586, 0.8414, 0.9605], ["Cl", "18h", 0.1664, 0.8336, 0.208]], "relaxed_in": "r²SCAN+U+rVV10 (U = 1.7 eV on Mn)", "starting_structure": "a calculated one from the Open Quantum Materials Database"}, "ground_state": {"method": "r²SCAN+U+rVV10", "program": "dft", "energy_above_hull_meV_per_atom": 0, "magnetic_order": "antiferromagnetic", "kind_of_order_is_decided_in_this_method": false}, "notes_on_the_results": {"notes": ["Those differ slightly, which adds to the error of any difference between the runs, and can by itself fail a check.", "The field's k-mesh was a little too coarse. So HSE06's response is corrected by half of the change that PBEsol+U shows from that mesh to a converged one, since HSE06's electronic permittivity changed by about that share in our tests. Uncorrected, the mean electronic permittivity is 3.14. In our tests HSE06's electronic permittivity was 5% below the measured one in MnO, and 7 to 25% below PBEsol+U's in four oxides.", "The Born charges, as means over directions and each element's atoms, are 1.31 for Cs, 3.93 for Bi, 2.93 for Mn and −1.33 for Cl. A line's dipole needn't follow from the mean Born charges, since their principal values run from −2.76 to −0.71 for Cl.", "The remaining notes are on the crystal's structure and ground state.", "The magnetic order is undecided, since the lowest states are too close to rank with confidence. The spins lie 7.5 Å or more apart and hardly couple, so they would be paramagnetic at all but the lowest temperatures.", "The gap depends on the order: in r²SCAN+U+rVV10 and on the same k-points, another state, with a net moment of 5.0 μB per formula unit, has a gap that is 0.14 eV narrower.", "The ground state's band edges weren't searched for again with spin–orbit coupling, so its gap with that may be too wide."]}, "run_times": {"this_property": ["r²SCAN+U+rVV10 finite-difference Γ-point phonons with their ground state (38 atoms, 9 k-points, spin-polarised): 17 min on 16 vCPUs (Intel Xeon).", "r²SCAN+U+rVV10 single point with Berry-phase polarisation, 35 runs (38 atoms, 18 k-points, spin-polarised): 16 s to 2.5 min each on 16 vCPUs, summing to 32 min.", "HSE06 single point (38 atoms, 4 k-points, spin-polarised): 2.0 min on 16 vCPUs (Intel Xeon).", "HSE06 DFPT permittivity and Born charges with their ground state (38 atoms, 4 k-points, spin-polarised): 2.0 h on 32 vCPUs (AMD EPYC).", "PBEsol+U single point, 2 runs (38 atoms, spin-polarised): 8 s (9 k-points) and 42 s (36 k-points) on 16 vCPUs.", "PBEsol+U single point with band energies, 2 runs (38 atoms, 36 k-points, spin-polarised): 36 s (bands at 37 k-points) and 76 s (bands at 43 k-points) on 16 vCPUs.", "PBEsol+U DFPT permittivity and Born charges with their ground state (38 atoms, 4 k-points, spin-polarised): 15 min on 16 vCPUs (Intel Xeon).", "PBEsol+U DFPT permittivity and Born charges with their ground state (38 atoms, 9 k-points, further k-points of its own for the field's response, spin-polarised): 90 s on 16 vCPUs (Intel Xeon).", "Together these used 82 vCPU-hours."]}}